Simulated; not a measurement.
{"formula": "Pd2SnGe", "space_group": "P2_1/m", "property": "Bader charges", "method": {"name": "r²SCAN, with Bader's analysis of the density", "program": "our DFT code", "known_error": "In our tests on over 100 crystals, our DFT code's and VASP's mean charges of an element differed by 0.01 e in the median, and by about 0.3 e at most, in perchlorates, where our DFT code's match a calculation with all the electrons."}, "notes": ["A Bader charge is not an oxidation state: in a salt it's usually smaller, and in an alloy it also counts how the atoms share the space.", "Our own script averages the atoms' charges, and gives any maximum of the density on a bond between two like atoms of a non-metal or metalloid to those atoms.", "Electrons between the atoms, as in an electride, count as an atom's unless the density has a maximum there.", "The values leave out spin–orbit coupling."], "values": {"mean_charges_e": {"Pd": -0.48, "Sn": 0.59, "Ge": 0.37}, "mean_basin_volumes_Å3": {"Pd": 18.2, "Sn": 19.2, "Ge": 15.8}}, "structure": {"cell": {"a": 5.958, "b": 3.739, "c": 6.428, "beta": 90.39}, "sites": [["Pd", "2e", 0.0032, 0.25, 0.2152], ["Pd", "2e", 0.4876, 0.25, 0.3221], ["Sn", "2e", 0.3042, 0.25, 0.9116], ["Ge", "2e", 0.8057, 0.25, 0.579]], "relaxed_in": "r²SCAN", "starting_structure": "a calculated one from the Open Quantum Materials Database"}, "ground_state": {"method": "r²SCAN", "program": "our DFT code", "energy_above_hull_meV_per_atom": 16, "magnetic_order": "none"}, "notes_on_the_results": {"notes": ["The remaining notes are on the crystal's structure and ground state.", "Another structure of this formula, one from Alexandria in space group P2_1/c, lies 10 meV per atom below the crystal."]}, "run_times": {"this_property": ["Our DFT code, r²SCAN single point with Bader charges (8 atoms, 600 k-points): 19 s on 16 vCPUs (Intel Xeon)."]}}